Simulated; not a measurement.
{"formula": "La2Ag2Al3", "space_group": "C2/m", "property": "plasma frequency and Fermi velocity", "method": {"name": "r²SCAN", "program": "The DFT code and BoltzTraP2 26.3.1", "known_error": "In our tests on 28 metals, its plasma frequencies missed the measured ones by 13% in the median and were mostly too high, most of all in the magnets Fe and FeSn, at 1.7 and 2.6 times the measured."}, "notes": ["BoltzTraP2 interpolated the bands from 1020 irreducible k-points. The sums over the Fermi surface are at 300 K, without spin–orbit coupling. The plasma frequency is Drude's, unscreened. All electrons are taken to have one mean free path λ, which isn't calculated. Correlations that make electrons heavier are left out."], "structure": {"cell": {"a": 10.99, "b": 4.611, "c": 6.865, "beta": 114.16}, "sites": [["La", "4i", 0.3448, 0, 0.2179], ["Ag", "4i", 0.3545, 0, 0.7372], ["Al", "2a", 0, 0, 0], ["Al", "4i", 0.0941, 0, 0.4241]], "relaxed_in": "r²SCAN", "starting_structure": "a calculated one from the Alexandria database"}, "values": {"plasma_frequency_eV": 3.3, "rms_fermi_velocity_1e5_m_per_s": 4.18, "resistivity_times_mean_free_path_1e-16_ohm_m2": 19.8, "lowest_plasma_frequency_eV": 2.98, "highest_plasma_frequency_eV": 3.74, "resistivity_times_mean_free_path_along_best_axis_1e-16_ohm_m2": 16.1, "resistivity_times_mean_free_path_along_worst_axis_1e-16_ohm_m2": 24.3}, "ground_state": {"method": "r²SCAN", "program": "dft", "energy_above_hull_meV_per_atom": 61, "magnetic_order": "none"}, "notes_on_the_results": {"notes": ["The plasma frequency is 3.74 eV at 4° from [10−1], 3.14 at 20° from the normal to the ab plane and 2.98 along b, with a root mean square of 3.30. On their own k-mesh, these sums have 0.54 states per eV and atom at the Fermi level.", "The resistivity times λ is 16.1 × 10⁻¹⁶ Ω m² at 6° from [10−1], 20.8 at 22° from [101] and 24.3 along b, with a harmonic mean of 19.8."]}, "run_times": {"this_property": ["r²SCAN single point with band energies, 5 runs (7 atoms, 288 k-points): from 7 s (bands at 396 k-points) to 14 s (bands at 1,020 k-points) on 16 vCPUs (AMD EPYC), summing to 52 s.", "BoltzTraP2, band interpolation and Boltzmann transport, 3 runs (7 atoms, 5 bands): from 3 s (138 irreducible k-points) to 5 s (1,020 irreducible k-points) on 4 vCPUs (AMD EPYC), summing to 11 s.", "Together these used 15 vCPU-minutes."]}}